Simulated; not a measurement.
{"material": "amorphous Sc₂O₃ on Ga₂AsP", "family": "amorphous insulators on silicon, germanium and other cubic channels", "design": {"channel": "Ga2AsP", "host": "Sc", "guest": null, "share": 0.3, "nitrogen": 0}, "what": "one periodic stack of amorphous Sc₂O₃ and Ga₂AsP(001), with two interfaces", "formula": "Ga48Sc52As20O90P20", "method": "A stack is periodic, with two abrupt interfaces on Ga₂AsP(001), and has no native oxide, interlayer, hydrogen or fixed charge. Both of the channel's faces end in Ga. The insulator has just enough extra anions to take the electrons of the faces' cut bonds. The channel is an unstrained, ordered cell of eight atoms, and not a random alloy. The insulator was melted and quenched between the faces by the learned potential PET-MAD, with every mass set to 25 u, under restraints that keep the channel whole, its back bonds free of anions, the anions apart and the film unpolarised. Then r²SCAN relaxed it for up to about eight steps at one k-point, with the channel's inner planes held, and lined up the two sides by the potentials at their atoms. The insulator's edges are medians over 6 cells of the glass alone, which PET-MAD quenched and r²SCAN relaxed. They are from PBE0 with 1/ε∞ of exact exchange, in one snapshot of PET-MAD's zero-point and 300 K vibrations. The channel's edges are HSE06's at r²SCAN's lattice, with the valence edge raised as spin–orbit coupling raises r²SCAN's. The code is our DFT code, but for the channel's lattice and spin–orbit shift and the glass's ε∞, which are VASP's.", "check_against_measurements": {"summary": "This method failed its check, against internal photoemission from one group on 12 channels and photoemission from seven groups on silicon. Between channels, a change in the insulator's conduction edge over the channel's valence edge was 0.68 eV off (root mean square), where 0.5 was allowed and predicting no change gives 0.70. A change of insulator was 0.69 eV off for electrons, against 0.64, and 0.87 for holes, against 0.92. Without silica, both were about twice as far off as predicting no change. Against internal photoemission, the conduction edges of insulators other than silica lay 0.5 eV too low on silicon, on average, and 0.5 eV too high on germanium. Barriers for holes were 0.7 eV too high on average, and Al₂O₃'s and HfO₂'s on silicon 0.9 to 2.3 eV too high. Nine of the alloy channels weren't compared, SiGe among them. The channel's gap, which the barrier for electrons subtracts, is unchecked, as are the density, the permittivity and the bonds.", "properties": {}}, "caveats": ["The potential feels no long-range field, and it sets where the ions near the interface end up, and so the interface's dipole. Melting eight pairs again in r²SCAN moved their mean barriers by up to 0.7 eV, and the standard errors leave that out.", "A stack has a gap if r²SCAN gives it over 0.3 eV at its one k-point. The others are averaged in, and the mean is unsound if they are the majority.", "By our own rule, a cell is partly crystallised if its cations' strongest Bragg peak is over half a perfect crystal's. Glassy ones have 0.15 to 0.4 of it, and some lie between.", "The hybrid's gaps of these glasses can miss those of real films by about 2 eV either way. Silica's is 9.9 eV against a measured 8.9 (Afanas'ev and Stesmans, 2000)."], "this_stack": {"electron_barrier_ev": 0.842, "hole_barrier_ev": 3.12, "r2scan_gap_at_one_k_point_ev": 2.057}, "mean_of_all_stacks": {"electron_barrier_ev": 1.44, "hole_barrier_ev": 2.522, "percent_with_a_gap": 100.0}, "partly_crystallised": false, "strongest_bragg_peak_of_the_cations": 0.213, "mean_atom_of_the_channel_faces": {"bonds_to_insulator_anions": 2.062, "bonds_to_insulator_cations": 0.25, "bonds_along_the_face": 0.0, "share_with_under_four_bonds": 0.0}, "largest_force_left_ev_angstrom": 0.586, "quench_ps": 13.8, "structure_from_learned_potential": {"lattice_angstrom": [[11.115, 0.0, 0.0], [0.0, 11.115, 0.0], [0.0, 0.0, 32.38]], "sites_fractional": [["Ga", 0.0035, 0.9884, 0.4432], ["Ga", 0.2749, 0.2678, 0.4243], ["Ga", 0.0279, 0.5209, 0.4233], ["Ga", 0.2477, 0.7316, 0.4333], ["Ga", 0.5249, 0.0177, 0.423], ["Ga", 0.7402, 0.2377, 0.4263], ["Ga", 0.5223, 0.4737, 0.435], ["Ga", 0.7554, 0.7971, 0.4368], ["P", 0.1366, 0.3802, 0.3837], ["As", 0.3769, 0.1224, 0.3831], ["P", 0.1286, 0.8732, 0.3926], ["As", 0.394, 0.62, 0.3923], ["P", 0.6346, 0.3733, 0.3844], ["As", 0.8918, 0.1215, 0.3896], ["P", 0.6349, 0.8804, 0.384], ["As", 0.869, 0.6385, 0.3926], ["Ga", 0.0072, 0.2505, 0.344], ["Ga", 0.241, 0.9945, 0.3443], ["Ga", 0.0045, 0.7541, 0.3463], ["Ga", 0.2586, 0.5084, 0.3437], ["Ga", 0.5074, 0.252, 0.3421], ["Ga", 0.7562, 0.0095, 0.3433], ["Ga", 0.5072, 0.7493, 0.3448], ["Ga", 0.7517, 0.5066, 0.3444], ["P", 0.125, 0.125, 0.3004], ["As", 0.375, 0.375, 0.3004], ["P", 0.125, 0.625, 0.3004], ["As", 0.375, 0.875, 0.3004], ["P", 0.625, 0.125, 0.3004], ["As", 0.875, 0.375, 0.3004], ["P", 0.625, 0.625, 0.3004], ["As", 0.875, 0.875, 0.3004], ["Ga", 0.0044, 0.0, 0.2575], ["Ga", 0.2456, 0.25, 0.2575], ["Ga", 0.0044, 0.5, 0.2575], ["Ga", 0.2456, 0.75, 0.2575], ["Ga", 0.5044, 0.0, 0.2575], ["Ga", 0.7456, 0.25, 0.2575], ["Ga", 0.5044, 0.5, 0.2575], ["Ga", 0.7456, 0.75, 0.2575], ["P", 0.125, 0.375, 0.2145], ["As", 0.375, 0.125, 0.2145], ["P", 0.125, 0.875, 0.2145], ["As", 0.375, 0.625, 0.2145], ["P", 0.625, 0.375, 0.2145], ["As", 0.875, 0.125, 0.2145], ["P", 0.625, 0.875, 0.2145], ["As", 0.875, 0.625, 0.2145], ["Ga", 0.0044, 0.25, 0.1716], ["Ga", 0.2456, 0.0, 0.1716], ["Ga", 0.0044, 0.75, 0.1716], ["Ga", 0.2456, 0.5, 0.1716], ["Ga", 0.5044, 0.25, 0.1716], ["Ga", 0.7456, 0.0, 0.1716], ["Ga", 0.5044, 0.75, 0.1716], ["Ga", 0.7456, 0.5, 0.1716], ["P", 0.125, 0.125, 0.1287], ["As", 0.375, 0.375, 0.1287], ["P", 0.125, 0.625, 0.1287], ["As", 0.375, 0.875, 0.1287], ["P", 0.625, 0.125, 0.1287], ["As", 0.875, 0.375, 0.1287], ["P", 0.625, 0.625, 0.1287], ["As", 0.875, 0.875, 0.1287], ["Ga", 0.0006, 0.0001, 0.0833], ["Ga", 0.2501, 0.249, 0.0869], ["Ga", 0.9954, 0.5049, 0.083], ["Ga", 0.2467, 0.7511, 0.0854], ["Ga", 0.505, 0.998, 0.0832], ["Ga", 0.7508, 0.2474, 0.0844], ["Ga", 0.4969, 0.5044, 0.084], ["Ga", 0.7504, 0.7474, 0.0843], ["P", 0.1311, 0.3768, 0.0464], ["As", 0.3744, 0.1312, 0.0401], ["P", 0.1248, 0.8733, 0.0411], ["As", 0.3653, 0.63, 0.0389], ["P", 0.6274, 0.3765, 0.0444], ["As", 0.8819, 0.1285, 0.0351], ["P", 0.6341, 0.8714, 0.0409], ["As", 0.8689, 0.6309, 0.0343], ["Ga", 0.0473, 0.2439, 0.9993], ["Ga", 0.2315, 0.0124, 0.9999], ["Ga", 0.0248, 0.7487, 0.9909], ["Ga", 0.2135, 0.5105, 0.9969], ["Ga", 0.5233, 0.2465, 0.9998], ["Ga", 0.738, 0.0097, 0.9937], ["Ga", 0.5259, 0.7296, 0.9988], ["Ga", 0.713, 0.5068, 0.9939], ["Sc", 0.6269, 0.0857, 0.5084], ["Sc", 0.8249, 0.3523, 0.8303], ["O", 0.3841, 0.6376, 0.8992], ["O", 0.9216, 0.5587, 0.6251], ["Sc", 0.0154, 0.0956, 0.8228], ["Sc", 0.6864, 0.632, 0.5244], ["O", 0.6519, 0.3013, 0.6828], ["O", 0.7612, 0.2828, 0.482], ["O", 0.0715, 0.3252, 0.5382], ["Sc", 0.2692, 0.286, 0.851], ["O", 0.3174, 0.3468, 0.6758], ["Sc", 0.3957, 0.0716, 0.5795], ["O", 0.1987, 0.4715, 0.84], ["O", 0.4665, 0.9215, 0.881], ["O", 0.7326, 0.9534, 0.9379], ["O", 0.5689, 0.7428, 0.5565], ["Sc", 0.0165, 0.8341, 0.7598], ["Sc", 0.1946, 0.6397, 0.6033], ["Sc", 0.6624, 0.4243, 0.7235], ["O", 0.2983, 0.2105, 0.5575], ["O", 0.0456, 0.7991, 0.5586], ["O", 0.6723, 0.0457, 0.7155], ["O", 0.948, 0.0135, 0.6461], ["Sc", 0.4447, 0.4829, 0.9314], ["Sc", 0.3762, 0.5253, 0.6729], ["O", 0.4031, 0.3598, 0.4472], ["Sc", 0.4621, 0.607, 0.583], ["Sc", 0.4772, 0.0674, 0.8444], ["O", 0.6105, 0.4961, 0.4828], ["O", 0.996, 0.4238, 0.4681], ["O", 0.945, 0.4005, 0.8776], ["O", 0.9071, 0.9391, 0.7264], ["O", 0.3372, 0.1393, 0.8818], ["Sc", 0.7956, 0.9504, 0.6771], ["Sc", 0.9328, 0.2831, 0.4993], ["Sc", 0.0373, 0.3064, 0.7595], ["O", 0.9327, 0.9573, 0.8588], ["O", 0.8733, 0.8897, 0.4641], ["O", 0.6422, 0.1169, 0.4453], ["O", 0.7132, 0.0574, 0.6288], ["O", 0.5785, 0.5875, 0.9729], ["Sc", 0.4908, 0.8271, 0.5057], ["Sc", 0.3656, 0.8116, 0.9138], ["Sc", 0.5329, 0.3612, 0.8226], ["Sc", 0.3538, 0.5644, 0.8439], ["O", 0.3242, 0.4996, 0.6064], ["O", 0.1535, 0.7912, 0.635], ["O", 0.7098, 0.8144, 0.6467], ["O", 0.3006, 0.9534, 0.9522], ["Sc", 0.6719, 0.3722, 0.5295], ["O", 0.0867, 0.5985, 0.9724], ["O", 0.2469, 0.1982, 0.476], ["Sc", 0.1726, 0.7306, 0.6932], ["Sc", 0.6822, 0.2918, 0.918], ["O", 0.0763, 0.7413, 0.8141], ["O", 0.4839, 0.516, 0.7995], ["O", 0.3196, 0.6515, 0.7157], ["Sc", 0.9258, 0.916, 0.5263], ["Sc", 0.2084, 0.8268, 0.5281], ["O", 0.3006, 0.4403, 0.9571], ["O", 0.1866, 0.0586, 0.6507], ["O", 0.0084, 0.8331, 0.9435], ["Sc", 0.2779, 0.1188, 0.7722], ["O", 0.2451, 0.9765, 0.5612], ["O", 0.1395, 0.6154, 0.4564], ["O", 0.2024, 0.8794, 0.8785], ["O", 0.982, 0.6337, 0.8858], ["O", 0.2884, 0.4359, 0.5235], ["Sc", 0.9518, 0.4117, 0.5843], ["Sc", 0.673, 0.8817, 0.585], ["O", 0.1704, 0.559, 0.6628], ["O", 0.6732, 0.3736, 0.863], ["O", 0.9939, 0.1288, 0.4803], ["O", 0.8319, 0.2814, 0.5654], ["Sc", 0.0575, 0.0416, 0.7008], ["O", 0.1269, 0.9851, 0.7924], ["O", 0.4153, 0.4018, 0.8701], ["Sc", 0.1278, 0.4913, 0.5054], ["O", 0.1622, 0.1933, 0.7191], ["O", 0.9349, 0.1642, 0.7605], ["O", 0.6923, 0.3185, 0.7782], ["O", 0.1333, 0.1251, 0.9687], ["O", 0.6176, 0.0449, 0.7978], ["O", 0.9522, 0.4365, 0.7954], ["O", 0.5967, 0.504, 0.562], ["Sc", 0.9246, 0.6638, 0.5744], ["O", 0.4961, 0.9831, 0.478], ["O", 0.3759, 0.9766, 0.796], ["Sc", 0.7879, 0.0457, 0.8851], ["Sc", 0.2248, 0.3634, 0.5784], ["Sc", 0.1057, 0.9537, 0.6105], ["Sc", 0.0219, 0.8126, 0.8842], ["Sc", 0.5552, 0.9901, 0.9327], ["O", 0.9975, 0.4069, 0.7083], ["O", 0.0127, 0.6911, 0.7205], ["O", 0.0835, 0.3342, 0.6189], ["O", 0.8303, 0.1816, 0.9213], ["O", 0.6443, 0.756, 0.4777], ["O", 0.3429, 0.713, 0.8063], ["O", 0.4025, 0.2271, 0.8091], ["O", 0.7847, 0.4442, 0.9469], ["Sc", 0.8543, 0.1148, 0.5926], ["Sc", 0.7507, 0.1405, 0.7713], ["O", 0.755, 0.5703, 0.702], ["O", 0.7717, 0.0183, 0.5463], ["O", 0.0839, 0.5493, 0.5632], ["O", 0.0075, 0.0514, 0.5645], ["O", 0.8038, 0.783, 0.5535], ["Sc", 0.3799, 0.2938, 0.5051], ["Sc", 0.9281, 0.5638, 0.6882], ["O", 0.1556, 0.2311, 0.8017], ["O", 0.0259, 0.3535, 0.956], ["O", 0.101, 0.9391, 0.4925], ["O", 0.412, 0.0942, 0.7229], ["Sc", 0.3123, 0.1628, 0.6775], ["Sc", 0.5231, 0.9692, 0.7519], ["Sc", 0.211, 0.051, 0.9102], ["O", 0.1453, 0.8935, 0.72], ["O", 0.5362, 0.3307, 0.9502], ["Sc", 0.1444, 0.1097, 0.5203], ["O", 0.8403, 0.1718, 0.8332], ["O", 0.6067, 0.1131, 0.9788], ["O", 0.5227, 0.5325, 0.7138], ["O", 0.1004, 0.1618, 0.8755], ["Sc", 0.9533, 0.5101, 0.932], ["O", 0.3259, 0.7881, 0.4806], ["O", 0.499, 0.8269, 0.9546], ["Sc", 0.2391, 0.8542, 0.8176], ["Sc", 0.6187, 0.6882, 0.6833], ["Sc", 0.9854, 0.2538, 0.909], ["O", 0.6135, 0.1172, 0.8865], ["Sc", 0.5983, 0.1447, 0.6684], ["O", 0.8398, 0.5319, 0.5415], ["Sc", 0.1409, 0.3828, 0.6731], ["Sc", 0.0428, 0.5532, 0.834], ["O", 0.5455, 0.2357, 0.5281], ["O", 0.4442, 0.1262, 0.6345], ["Sc", 0.4457, 0.6544, 0.7582], ["O", 0.4918, 0.6436, 0.6419], ["O", 0.3116, 0.7122, 0.5631], ["O", 0.5323, 0.9753, 0.5551], ["O", 0.5509, 0.7906, 0.7326]]}, "structure_after_r2scan": {"lattice_angstrom": [[11.115, 0.0, 0.0], [0.0, 11.115, 0.0], [0.0, 0.0, 32.38]], "sites_fractional": [["Ga", 0.9897, 0.9797, 0.4409], ["Ga", 0.2688, 0.2668, 0.4254], ["Ga", 0.0228, 0.5207, 0.4259], ["Ga", 0.2401, 0.7272, 0.4319], ["Ga", 0.5202, 0.0206, 0.4244], ["Ga", 0.7347, 0.2335, 0.4267], ["Ga", 0.5116, 0.4687, 0.434], ["Ga", 0.7395, 0.7937, 0.4363], ["P", 0.1318, 0.3814, 0.3849], ["As", 0.3731, 0.1235, 0.3838], ["P", 0.123, 0.8696, 0.3919], ["As", 0.3887, 0.6175, 0.3918], ["P", 0.6285, 0.3686, 0.3845], ["As", 0.8861, 0.1199, 0.3891], ["P", 0.6257, 0.882, 0.3839], ["As", 0.8632, 0.6361, 0.3939], ["Ga", 0.0059, 0.2496, 0.344], ["Ga", 0.2393, 0.9931, 0.3443], ["Ga", 0.0011, 0.7501, 0.346], ["Ga", 0.2546, 0.5055, 0.3434], ["Ga", 0.5044, 0.249, 0.3418], ["Ga", 0.7522, 0.0072, 0.343], ["Ga", 0.504, 0.7478, 0.3443], ["Ga", 0.7484, 0.5033, 0.3449], ["P", 0.125, 0.125, 0.3004], ["As", 0.375, 0.375, 0.3004], ["P", 0.125, 0.625, 0.3004], ["As", 0.375, 0.875, 0.3004], ["P", 0.625, 0.125, 0.3004], ["As", 0.875, 0.375, 0.3004], ["P", 0.625, 0.625, 0.3004], ["As", 0.875, 0.875, 0.3004], ["Ga", 0.0044, 0.0, 0.2575], ["Ga", 0.2456, 0.25, 0.2575], ["Ga", 0.0044, 0.5, 0.2575], ["Ga", 0.2456, 0.75, 0.2575], ["Ga", 0.5044, 0.0, 0.2575], ["Ga", 0.7456, 0.25, 0.2575], ["Ga", 0.5044, 0.5, 0.2575], ["Ga", 0.7456, 0.75, 0.2575], ["P", 0.125, 0.375, 0.2145], ["As", 0.375, 0.125, 0.2145], ["P", 0.125, 0.875, 0.2145], ["As", 0.375, 0.625, 0.2145], ["P", 0.625, 0.375, 0.2145], ["As", 0.875, 0.125, 0.2145], ["P", 0.625, 0.875, 0.2145], ["As", 0.875, 0.625, 0.2145], ["Ga", 0.0044, 0.25, 0.1716], ["Ga", 0.2456, 0.0, 0.1716], ["Ga", 0.0044, 0.75, 0.1716], ["Ga", 0.2456, 0.5, 0.1716], ["Ga", 0.5044, 0.25, 0.1716], ["Ga", 0.7456, 0.0, 0.1716], ["Ga", 0.5044, 0.75, 0.1716], ["Ga", 0.7456, 0.5, 0.1716], ["P", 0.125, 0.125, 0.1287], ["As", 0.375, 0.375, 0.1287], ["P", 0.125, 0.625, 0.1287], ["As", 0.375, 0.875, 0.1287], ["P", 0.625, 0.125, 0.1287], ["As", 0.875, 0.375, 0.1287], ["P", 0.625, 0.625, 0.1287], ["As", 0.875, 0.875, 0.1287], ["Ga", 0.9987, 0.0026, 0.0836], ["Ga", 0.2455, 0.2517, 0.087], ["Ga", 0.9936, 0.5061, 0.0834], ["Ga", 0.2446, 0.7522, 0.0858], ["Ga", 0.5028, 1.0, 0.0839], ["Ga", 0.7501, 0.2474, 0.0845], ["Ga", 0.4964, 0.5048, 0.0845], ["Ga", 0.7469, 0.7493, 0.0848], ["P", 0.1237, 0.3764, 0.0461], ["As", 0.3693, 0.131, 0.0414], ["P", 0.1215, 0.8734, 0.0424], ["As", 0.3615, 0.6284, 0.04], ["P", 0.6239, 0.3755, 0.0452], ["As", 0.8782, 0.129, 0.0354], ["P", 0.6276, 0.8717, 0.0421], ["As", 0.8636, 0.6304, 0.0354], ["Ga", 0.0398, 0.2451, 0.9974], ["Ga", 0.2273, 0.0126, 0.0014], ["Ga", 0.0175, 0.7493, 0.9934], ["Ga", 0.2071, 0.5124, 0.9984], ["Ga", 0.5154, 0.2464, 0.0013], ["Ga", 0.7285, 0.0117, 0.9959], ["Ga", 0.5195, 0.7298, 0.9998], ["Ga", 0.7061, 0.5074, 0.9951], ["Sc", 0.6107, 0.0808, 0.5113], ["Sc", 0.8092, 0.3477, 0.8306], ["O", 0.372, 0.6383, 0.8998], ["O", 0.8996, 0.5505, 0.6231], ["Sc", 0.9972, 0.0977, 0.8271], ["Sc", 0.6582, 0.6286, 0.5224], ["O", 0.6489, 0.2841, 0.6983], ["O", 0.7644, 0.2917, 0.4796], ["O", 0.067, 0.3185, 0.5399], ["Sc", 0.2522, 0.2861, 0.8517], ["O", 0.2964, 0.3376, 0.6781], ["Sc", 0.3601, 0.0445, 0.5876], ["O", 0.1812, 0.4711, 0.841], ["O", 0.4539, 0.9231, 0.8819], ["O", 0.722, 0.9489, 0.9416], ["O", 0.5378, 0.7359, 0.5559], ["Sc", 0.0035, 0.8387, 0.7599], ["Sc", 0.1628, 0.62, 0.605], ["Sc", 0.6514, 0.4349, 0.7287], ["O", 0.2892, 0.1857, 0.5589], ["O", 0.0202, 0.7901, 0.5592], ["O", 0.6467, 0.0336, 0.7116], ["O", 0.944, 0.9925, 0.6405], ["Sc", 0.4362, 0.4844, 0.9324], ["Sc", 0.3633, 0.5122, 0.6738], ["O", 0.3925, 0.3595, 0.4508], ["Sc", 0.4328, 0.5919, 0.5812], ["Sc", 0.4644, 0.0693, 0.8461], ["O", 0.6053, 0.4979, 0.48], ["O", 0.9994, 0.4193, 0.4702], ["O", 0.929, 0.4156, 0.8775], ["O", 0.9045, 0.9556, 0.7227], ["O", 0.3295, 0.1427, 0.8833], ["Sc", 0.7843, 0.9497, 0.6746], ["Sc", 0.9321, 0.2749, 0.4983], ["Sc", 0.0049, 0.3067, 0.7621], ["O", 0.9205, 0.9594, 0.8618], ["O", 0.8569, 0.886, 0.4633], ["O", 0.6417, 0.1115, 0.4487], ["O", 0.719, 0.0736, 0.632], ["O", 0.5712, 0.587, 0.9743], ["Sc", 0.4717, 0.8315, 0.5049], ["Sc", 0.354, 0.8122, 0.9149], ["Sc", 0.5165, 0.3618, 0.8252], ["Sc", 0.3367, 0.5641, 0.8454], ["O", 0.2958, 0.4879, 0.611], ["O", 0.1382, 0.7765, 0.6354], ["O", 0.6862, 0.8178, 0.6452], ["O", 0.2968, 0.9563, 0.9532], ["Sc", 0.6707, 0.3757, 0.5265], ["O", 0.081, 0.601, 0.9742], ["O", 0.2397, 0.1908, 0.4765], ["Sc", 0.151, 0.717, 0.694], ["Sc", 0.6773, 0.295, 0.9213], ["O", 0.0597, 0.7456, 0.8129], ["O", 0.4681, 0.517, 0.8007], ["O", 0.2972, 0.6319, 0.7148], ["Sc", 0.9063, 0.9049, 0.5245], ["Sc", 0.183, 0.7983, 0.524], ["O", 0.2942, 0.4422, 0.9588], ["O", 0.1998, 0.0384, 0.64], ["O", 0.0005, 0.8392, 0.9469], ["Sc", 0.2558, 0.1134, 0.7737], ["O", 0.2283, 0.9472, 0.5568], ["O", 0.1348, 0.6158, 0.46], ["O", 0.1903, 0.8814, 0.88], ["O", 0.9781, 0.6401, 0.8888], ["O", 0.286, 0.4198, 0.5303], ["Sc", 0.9409, 0.4014, 0.5838], ["Sc", 0.6493, 0.8664, 0.5833], ["O", 0.1213, 0.5466, 0.6656], ["O", 0.659, 0.3703, 0.8651], ["O", 0.9908, 0.1198, 0.4785], ["O", 0.8274, 0.2713, 0.563], ["Sc", 0.0557, 0.0201, 0.6923], ["O", 0.1095, 0.987, 0.7927], ["O", 0.3976, 0.4026, 0.8714], ["Sc", 0.1305, 0.4815, 0.5074], ["O", 0.131, 0.1785, 0.7129], ["O", 0.8804, 0.1873, 0.7753], ["O", 0.6673, 0.3321, 0.7822], ["O", 0.1304, 0.1241, 0.9706], ["O", 0.5938, 0.063, 0.7928], ["O", 0.9334, 0.4407, 0.7956], ["O", 0.5678, 0.4965, 0.5587], ["Sc", 0.8972, 0.6498, 0.5716], ["O", 0.4779, 0.9905, 0.4794], ["O", 0.3588, 0.9754, 0.7982], ["Sc", 0.7829, 0.0489, 0.8931], ["Sc", 0.2138, 0.337, 0.5807], ["Sc", 0.0917, 0.93, 0.6041], ["Sc", 0.0113, 0.8168, 0.8882], ["Sc", 0.5442, 0.9882, 0.9344], ["O", 0.9677, 0.3958, 0.7085], ["O", 0.9868, 0.6948, 0.7203], ["O", 0.0651, 0.3198, 0.6201], ["O", 0.8201, 0.1818, 0.9329], ["O", 0.6247, 0.7616, 0.4777], ["O", 0.3232, 0.7111, 0.8061], ["O", 0.3818, 0.2277, 0.8101], ["O", 0.7768, 0.4456, 0.948], ["Sc", 0.85, 0.1063, 0.5896], ["Sc", 0.7045, 0.1612, 0.7586], ["O", 0.7398, 0.5736, 0.701], ["O", 0.7549, 0.0065, 0.5479], ["O", 0.0557, 0.5428, 0.5607], ["O", 0.9974, 0.0397, 0.5603], ["O", 0.7775, 0.7708, 0.5515], ["Sc", 0.3748, 0.2798, 0.5072], ["Sc", 0.9176, 0.5591, 0.6866], ["O", 0.1332, 0.2318, 0.7998], ["O", 0.0183, 0.353, 0.954], ["O", 0.0812, 0.9195, 0.4904], ["O", 0.3814, 0.0857, 0.7252], ["Sc", 0.2981, 0.1543, 0.6772], ["Sc", 0.4974, 0.9653, 0.7519], ["Sc", 0.2029, 0.0558, 0.9126], ["O", 0.1386, 0.8829, 0.7202], ["O", 0.528, 0.3309, 0.9516], ["Sc", 0.1384, 0.0855, 0.5164], ["O", 0.8571, 0.1908, 0.8547], ["O", 0.5948, 0.1104, 0.9808], ["O", 0.5077, 0.5286, 0.7139], ["O", 0.0949, 0.1677, 0.877], ["Sc", 0.9466, 0.5123, 0.9342], ["O", 0.3144, 0.7841, 0.48], ["O", 0.4897, 0.8237, 0.9551], ["Sc", 0.2199, 0.8532, 0.8188], ["Sc", 0.5979, 0.6844, 0.6824], ["Sc", 0.9625, 0.258, 0.9056], ["O", 0.6085, 0.1104, 0.8874], ["Sc", 0.5921, 0.1464, 0.6665], ["O", 0.8087, 0.5196, 0.5406], ["Sc", 0.116, 0.3659, 0.6755], ["Sc", 0.0232, 0.5507, 0.837], ["O", 0.5453, 0.2383, 0.5264], ["O", 0.436, 0.1269, 0.6366], ["Sc", 0.4231, 0.6487, 0.7588], ["O", 0.475, 0.6292, 0.6406], ["O", 0.2756, 0.6836, 0.5615], ["O", 0.5099, 0.9719, 0.5588], ["O", 0.5252, 0.7848, 0.7321]]}, "definitions": "The barrier for holes is the channel's valence edge less the insulator's, and that for electrons is the insulator's conduction edge less the channel's. By our own rule, the glass's valence edge passes over one filled level for every 20 anions, which in oxides usually puts it 0.2 to 0.7 eV under the highest, and with nitrogen can put it further. Its conduction edge passes over up to as many empty levels that are spread over fewer than ten atoms.", "run_times": ["r²SCAN and HSE06 on the channel's crystal in our DFT code (8 atoms): 49 s on 16 vCPUs (AMD EPYC).", "melt, quench and vibrations of the glass with PET-MAD, 6 runs (105 atoms): 959 to 2,937 s each on 4 vCPUs (AMD EPYC, Intel Xeon).", "r²SCAN relaxation of the glass in our DFT code, 6 runs (105 atoms): 75 to 466 s each on 16 vCPUs (AMD EPYC, Intel Xeon).", "levels of the glass in our DFT code, once with HSE06 and twice with dielectric-dependent PBE0, 6 runs (105 atoms): 253 to 497 s each on 16 vCPUs (AMD EPYC).", "melt and quench of the insulator on the channel with PET-MAD, 10 runs (230 atoms): 582 to 1,174 s each on 16 vCPUs (AMD EPYC, Intel Xeon).", "r²SCAN relaxation of the stack in our DFT code, 10 runs (230 atoms): 200 to 709 s each on 16 vCPUs (AMD EPYC, Intel Xeon)."]}